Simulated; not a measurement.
{"subject": "Segregation of S in place of Ni to the Σ3 (111)[1-10] symmetric tilt boundary of NiAl (CsCl type)", "series": ["Guests in place of Ni at the Σ3 (111)[1-10] symmetric tilt boundary of NiAl (CsCl type), in which the guest changes", "S in place of Ni at the grain boundaries of NiAl (CsCl type), in which the boundary changes"], "method": "Plane-wave PAW r²SCAN, at a cutoff of 480 eV, with no spin–orbit coupling, zero-point energy or entropy. The periodic cell has 128 sites and one guest for every 0.57 nm² of the boundary, 8.1 Å from its images. Its size is fixed, and its second boundary, whose atoms are held, is 13.6 Å away. The learned potential PET-MAD proposed forms at the boundary from 24 starts. r²SCAN relaxed 2 of those forms, mostly the likeliest to be lowest. The perfect crystal, in a cell of 128 sites, was searched likewise. Throughout, the perfect crystal included, the guest replaces one Ni atom. It may prefer another sort of site, which isn't compared here. A guest beside a vacancy wasn't tried, and a large one may lie lower there. Relaxations ran to 0.015 eV/Å, looser than the program's default, on 6 k-points with a Gaussian smearing of 0.25 eV. Each energy is a single point on 35 k-points, at a smearing of 0.15 eV, with a search for lower electronic states, extrapolated to no smearing. In those the program solves a few k-points and interpolates to the rest, which isn't its default, and the search's trials take a coarser mesh. The other cells' meshes are about as dense. The other methods are such single points on r²SCAN's lowest structures, scaled to their own volume of NiAl: PBEsol (360 eV, lengths × 0.9993) and RPBE (360 eV, lengths × 1.0186). Neighbours are an element's atoms up to 1.25 times as far as its nearest. A segregation energy is a form's energy less that of the guest's lowest form in the perfect crystal, so a negative one means that the boundary binds it. Whether the guest would dissolve or precipitate isn't tested.", "known_errors": "In our tests on 6 cases in conducting compounds, twice the area moved the lowest segregation energy by 0.03 eV on average (3% of the mean size, and at most 0.05 eV), and the change in the work of separation by 0.02 eV on average (2% of the mean size, and at most 0.03 eV). Harder searches on other potentials found a form over 0.05 eV lower, in the bulk or at the boundary, in 1 of 20 random cases, and on the faces in 1 of 20. The wider cells were of NiAl, RuAl and TiN, the searches were in those, ZrN and TaN, and neither had a silicide or an antisite.", "lab_check": "Too few measurements could be compared to pass or fail our segregation energies in conducting compounds. Against the only one, a loosely measured free energy in NiAl, r²SCAN bound the guest too strongly, by 438% of the measured size.", "clean_boundary": {"method": "r²SCAN", "crystal": "CsCl type", "sigma": 3, "disorientation_deg": 60.0, "energy_J_m2": 0.834, "excess_volume_A": 0.34, "work_of_separation_J_m2": 3.69, "roomiest_hole_radius_A": 1.94, "roomiest_hole_radius_in_the_bulk_A": 1.6, "repeat_in_coincidence_cells": 1, "found_by": "A search of 665 trials on interatomic potentials, ranked by the learned PET-MAD, varied the grains' slide, the boundary's number of atoms and its repeat, at the crystal's composition. r²SCAN relaxed the lowest candidates, and this is the lowest of those that ended soundly, or the simplest that ties with it."}, "in_the_perfect_crystal": [{"form": "in place of Ni", "r²SCAN": {"site_without_the_guest": {"neighbours": "8 Al at a mean 2.48 Å and 6 Ni at a mean 2.86 Å", "Voronoi_volume_A3": 11.7}, "guest_to_neighbours_A": {"Al": [2.55, 2.55, 2.55, 2.55, 2.55, 2.55, 2.55, 2.55], "Ni": [2.95, 2.95, 2.95, 2.95, 2.95, 2.95]}, "guest_Voronoi_volume_A3": 12.8, "largest_move_of_the_host_A": 0.09, "guest_Bader_charge_e": -1.79}}], "at_the_boundary": [{"form": "in place of Ni, 1.2 Å from the plane", "such_places_per_nm2": 14.08, "r²SCAN": {"site_without_the_guest": {"neighbours": "7 Al at a mean 2.49 Å and 4 Ni at a mean 2.63 Å", "Voronoi_volume_A3": 11.8}, "guest_off_that_site_A": 0.44, "guest_to_neighbours_A": {"Ni": [2.1], "Al": [2.45, 2.45, 2.5, 2.67, 2.82, 2.92, 2.92]}, "guest_Voronoi_volume_A3": 13.7, "largest_move_of_the_host_A": 0.31, "guest_Bader_charge_e": -1.63, "segregation_energy_eV": -1.56}}, {"form": "in place of Ni, 1.7 Å from the plane", "such_places_per_nm2": 14.08, "r²SCAN": {"site_without_the_guest": {"neighbours": "8 Al at a mean 2.51 Å and 6 Ni at a mean 2.81 Å", "Voronoi_volume_A3": 11.9}, "guest_off_that_site_A": 0.85, "guest_to_neighbours_A": {"Al": [2.21, 2.46, 2.46, 2.46], "Ni": [2.39, 2.4, 2.4]}, "guest_Voronoi_volume_A3": 12.7, "largest_move_of_the_host_A": 0.47, "guest_Bader_charge_e": -1.67, "segregation_energy_eV": -0.5}}], "lowest_form": {"segregation_energy_eV": {"r²SCAN": -1.56, "PBEsol": -1.36, "RPBE": -1.31}, "agreement": "The methods agree on the sign. In r²SCAN, PBEsol and RPBE the boundary binds the guest. They span 0.25 eV, or 16% of the largest."}, "cohesion": {"method": "The cell is parted at the weakest cut that was found for the clean boundary (others may be as weak) by 13 Å of vacuum, with a dipole correction, and relaxed. The change in the work of separation is the guest's energy on the faces less that in its lowest form at the boundary (Rice and Wang's measure), so a positive one strengthens it and a negative one embrittles it. This is ideal brittle parting, with no plasticity, and it matters only as far as the guest gathers there. r²SCAN relaxed 3 of the potential's forms on the faces.", "lab_check": "Too few measurements could be compared to pass or fail our changes to cohesion in conducting compounds. r²SCAN had the right sign for 0 of 2 guests that mechanical tests find to strengthen NiAl's boundaries, or for 2 of 2 with the guest left where the cut finds it. No other compound was checked.", "doubts": ["Some of these results are doubtful; see the notes after them."], "with_the_guest_in_its_lowest_form_on_or_just_under_either_face": {"form": "1.2 Å beyond the outermost plane of a face that ends in Al, with one Ni site left empty on the other face", "r²SCAN": {"site_without_the_guest": {"neighbours": "4 Al at a mean 2.36 Å and 3 Ni at a mean 2.69 Å"}, "guest_to_neighbours_A": {"Ni": [2.25], "Al": [2.52, 2.52, 2.52]}, "largest_move_of_the_host_A": 0.22, "guest_Bader_charge_e": -1.36, "change_in_work_function_eV": 0.19, "segregation_energy_eV": -4.94}, "change_in_work_of_separation_eV_per_guest": {"r²SCAN": -3.38, "PBEsol": -3.06, "RPBE": -2.94}, "at_this_coverage": {"r²SCAN": {"J_m2": -0.95, "percent_of_the_clean_work": -25.8}}, "agreement": "The methods agree on the sign. In r²SCAN, PBEsol and RPBE it lowers the work of separation of the boundary. They span 0.44 eV, or 13% of the largest."}, "with_the_guest_left_where_that_cut_finds_it": "the same form", "notes_on_the_results": {"doubts": ["So its faces are metastable, and the value of a guest that disturbs them is unsure by up to about 0.7 eV."]}}, "structure": {"about": "The lowest form at the boundary, relaxed in r²SCAN, in Å, from the guest outwards. The boundary is normal to z.", "cell": [[8.1, 0.0, 0.0], [4.05, 7.015, 0.0], [0.0, 0.0, 27.127]], "atoms": "S 0.00 0.00 0.00; Ni 0.33 0.19 2.07; Al 0.28 -2.24 -0.94; Al -1.80 1.37 -0.94; Al -2.01 -1.16 0.94; Al 0.29 0.17 -2.65; Ni -1.79 -1.03 -1.76; Al 2.31 1.33 -0.94; Al 2.53 -1.12 0.93; Al 0.29 2.75 0.93; Ni 2.36 -1.03 -1.79; Ni 0.28 2.56 -1.79; Al 0.30 -2.18 2.71; Al -1.74 1.35 2.71; Al 2.34 1.35 2.67; Ni -1.78 -3.37 -0.32; Ni -3.81 0.15 -0.32; Ni -1.72 -0.99 3.48; Ni 0.28 -2.14 -3.39; Ni -1.71 1.32 -3.39; Ni 2.30 -0.98 3.47; Ni 0.30 2.48 3.47; Ni -1.72 -3.32 2.09; Ni -3.74 0.18 2.09; Ni 2.28 1.32 -3.39; Al 0.29 0.17 4.44; Al -3.77 -2.17 -1.01; Al -1.74 -3.34 -2.68; Al -3.76 0.16 -2.68; Al -1.74 -1.00 -4.26; Al 2.29 -1.00 -4.27; Al 0.28 2.49 -4.27; Al 4.34 2.51 0.88; Ni 0.28 0.16 -5.14; Al -3.77 -2.17 2.83; Ni 4.31 2.49 -1.74; Ni -3.78 -2.18 -3.51; Ni 0.29 -2.17 5.21; Ni -1.74 1.34 5.21; Al -1.74 -3.34 4.44; Al -3.76 0.17 4.44; Ni 2.31 1.34 5.20; Ni 4.34 2.51 3.48; Al 0.28 -2.18 -5.91; Al -1.75 1.33 -5.91; Al -1.73 -1.00 6.02; Ni -1.76 -3.33 -5.11; Ni -3.77 0.14 -5.11; Al 2.31 1.33 -5.91; Al 2.31 -1.00 6.02; Al 0.29 2.50 6.02; Al 4.33 2.50 -4.25; Ni -5.77 -3.33 -0.31; Ni -3.76 -2.17 5.27; Ni 0.28 0.17 6.89; Ni -5.79 -3.34 2.08; Ni -1.74 -1.00 -6.73; Ni 2.30 -1.01 -6.73; Ni 0.28 2.49 -6.73; Al -5.80 -3.35 -2.68; Al -3.77 -2.18 -5.96; Al 0.28 0.16 -7.58; Al 4.34 2.51 6.02; Ni -1.74 -3.34 6.88; Ni -3.77 0.17 6.88; Al 0.29 -2.17 7.69; Al -1.74 1.34 7.69; Al -5.78 -3.34 4.43; Al 2.31 1.34 7.69; Ni 4.33 2.50 -6.71; Ni -5.79 -3.34 -5.12; Al -1.74 -3.35 -7.58; Al -3.77 0.17 -7.58; Ni 0.28 -2.17 -8.40; Ni -1.74 1.33 -8.40; Ni -1.74 -1.00 8.49; Ni 2.30 1.33 -8.40; Al -3.77 -2.17 7.71; Ni 2.31 -1.00 8.49; Ni 0.29 2.50 8.49; Al 0.28 0.17 9.35; Al -1.75 -1.01 -9.16; Ni -3.77 -2.18 -8.41; Al 2.30 -1.01 -9.16; Al 0.28 2.50 -9.16; Ni -5.79 -3.34 6.88; Ni 4.33 2.50 8.48; Al -1.74 -3.34 9.35; Al -3.77 0.17 9.35; Ni 0.27 0.16 -10.10; Al -5.80 -3.35 -7.58; Ni 0.28 -2.17 10.17; Ni -1.74 1.33 10.17; Al 4.33 2.50 -9.16; Ni 2.31 1.33 10.17; Ni -1.75 -3.35 -10.10; Ni -3.77 0.16 -10.10; Ni -3.77 -2.17 10.17; Al -1.74 -1.01 10.93; Al 0.28 -2.18 -10.92; Al -1.75 1.33 -10.92; Al 2.30 -1.01 10.93; Al 0.28 2.50 10.93; Al 2.30 1.33 -10.92; Al -5.79 -3.34 9.35; Ni -1.75 -1.01 -11.50; Al -3.77 -2.18 -10.92; Ni 2.30 -1.01 -11.50; Ni 0.28 2.50 -11.50; Ni 0.28 0.16 11.87; Al 4.33 2.50 10.93; Ni -5.80 -3.35 -10.10; Ni -1.75 -3.35 11.87; Ni -3.77 0.16 11.87; Ni 4.33 2.50 -11.50; Al 0.28 0.16 -12.68; Al 0.28 -2.18 12.69; Al -1.75 1.33 12.69; Al 2.30 1.33 12.69; Al -1.75 -3.35 -12.68; Al -3.77 0.16 -12.68; Al -3.77 -2.18 12.69; Ni -1.75 -1.01 13.27; Ni 2.30 -1.01 13.27; Ni 0.28 2.50 13.27; Ni -5.80 -3.35 11.87; Ni 4.33 2.50 13.27; Al -5.80 -3.35 -12.68"}, "run_times": ["relaxations with the learned potential PET-MAD, which propose the guest's sites, 3 runs (128 atoms): 99 to 206 s each on 16 vCPUs (AMD EPYC, Intel Xeon).", "r²SCAN relaxation, 14 runs (128 atoms): 86 to 290 s each on 8 vCPUs (AMD EPYC, Intel Xeon).", "r²SCAN single point, with a search for lower electronic states, in the DFT code, 2 runs (128 atoms): 30 to 33 s each on one H200.", "PBEsol stresses of the perfect crystal, for its lattice, in the DFT code (2 atoms): 5 s on 16 vCPUs (AMD EPYC).", "PBEsol single point, with a search for lower electronic states, in the DFT code (128 atoms): 20 s on one H100.", "PBEsol single point, with a search for lower electronic states, in the DFT code, 4 runs (128 atoms): 56 to 284 s each on 16 vCPUs (AMD EPYC).", "RPBE stresses of the perfect crystal, for its lattice, in the DFT code (2 atoms): 7 s on 16 vCPUs (AMD EPYC).", "RPBE single point, with a search for lower electronic states, in the DFT code, 2 runs (128 atoms): 20 to 31 s each on one H200.", "RPBE single point, with a search for lower electronic states, in the DFT code, 4 runs (128 atoms): 88 to 307 s each on 16 vCPUs (AMD EPYC).", "r²SCAN single point, with a search for lower electronic states, in the DFT code, 6 runs (128 atoms): 340 to 660 s each on 16 vCPUs (AMD EPYC, Intel Xeon).", "PBEsol single point, with a search for lower electronic states, in the DFT code (128 atoms): 32 s on one H200."]}